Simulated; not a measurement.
{"material": "amorphous Sn₅₀Ga₂₉In₂₁ oxide", "family": "amorphous oxide semiconductors", "design": {"base": "Sn", "second": "In", "second_percent": 21, "third": "Ga", "third_percent": 29, "fourth": null, "fourth_percent": 0}, "nominal_atomic_percent": {"Ga": 10.55, "In": 7.64, "O": 63.64, "Sn": 18.18}, "method": "One cell of this glass, which learned potentials quenched from the melt and DFT then relaxed. One cell's values scatter about the glass's. Springs kept the hot anions from pairing. So fast a quench leaves more disorder than a real glass has, and the composition may really crystallise or unmix. VASP then calculated the cells in r²SCAN+rVV10 at one k-point, without spin. A cell counts as relaxed if no force is over 0.15 eV/Å. A learned potential proposes how the ions follow a strain or a field, and directions in which it slides are pinned. That can leave one cell's modulus a fifth too high. The moduli are Voigt's averages, an upper bound. Neighbours are counted within 1.32 times the cation's usual distance to its three nearest anions, and their means are over the cations. The mean bond length averages each kind of bond's median. The formation energy is from the elements' crystals and molecules, whose runs had their own cutoff and k-meshes, with no correction. The electrons' responses are plain r²SCAN's. ε∞ is from our DFT code, by perturbation theory on a 3×3×3 mesh, with the cells as VASP had relaxed them. The ions' part of κ is VASP's, with Born charges from a finite field at one k-point. The spectrum is VASP's, of independent electrons on a 3×3×3 mesh, with the empty bands raised by HSE06's shift. Tauc's line is fitted where α is 30,000 to 200,000 per cm, and no gap is given where it ends well below the cells' lowest transitions. The index is at 633 nm, from our DFT code's ε∞, with that spectrum's dispersion.", "check_against_measurements": {"summary": "Against measurements on dense films and bulk glasses of oxides and oxynitrides, this method's mean error, and its root-mean-square error in a change, were: density 1% low and 5% (45 cases); Young's modulus 18% low and 21% (29 cases); index 1% high and 3% (34 cases); dielectric constant κ 3% low and 37% (76 cases); Tauc gap 13% low and 23% (31 cases, and 1 with no value). Over amorphous materials of all sorts, they were 1% high and 2% for 50 bond lengths, and 1% high and 13% for 53 coordination numbers. No formation energy or thermal conductivity was compared. Those cases had ε∞ from VASP's finite field at one k-point, so the index and κ with our DFT code's ε∞ haven't been compared with measurements.", "properties": {"density": {"bar": "met", "least_change_taken_as_resolved": "12%"}, "Young's modulus": {"bar": "missed, with an error in a change of 21% (23% among films), against a bar of 11% and 64% for predicting no change", "least_change_taken_as_resolved": "26%"}, "refractive index": {"bar": "missed, with an error in a change of 4.1% among films, against a bar of 3.5% and 19% for predicting no change", "least_change_taken_as_resolved": "7%"}, "dielectric constant κ": {"bar": "missed, with an error in a change of 37% (45% among films), against a bar of 15% and 90% for predicting no change", "least_change_taken_as_resolved": "57%"}, "mean bond length": {"bar": "missed, with an error in a change of 2.7% among films, against a bar of 2% and 22% for predicting no change", "least_change_taken_as_resolved": "4%"}, "mean coordination number": {"bar": "missed, with an error in a change of 13% (15% among films), against a bar of 10% and 69% for predicting no change", "least_change_taken_as_resolved": "17%"}}}, "atoms_in_the_cell": {"Ga": 11, "In": 7, "O": 63, "Sn": 18}, "density_g_per_cm3": 6.333, "youngs_modulus_gpa": 118.141, "mean_coordination": 5.528, "mean_bond_length_angstrom": 2.044, "formation_energy_ev_per_atom": -1.828, "static_dielectric_constant": 13.618, "refractive_index": 2.083, "bulk_modulus_gpa": 111.156, "shear_modulus_gpa": 44.654, "electronic_dielectric_constant": 4.151, "hse06_gap_between_levels_at_gamma_ev": 2.632, "failures": [], "structure_from_the_learned_potential": {"cubic_cell_side_angstrom": 10.742, "positions_angstrom": {"Ga": [[2.915, 10.442, 3.554], [7.618, 5.728, 7.265], [7.05, 9.312, 9.177], [4.044, 6.23, 5.243], [0.173, 9.899, 3.445], [1.936, 6.984, 3.022], [2.751, 3.414, 6.595], [5.197, 5.389, 2.501], [5.148, 1.817, 7.559], [10.268, 0.927, 5.372], [2.163, 0.299, 6.376]], "In": [[2.137, 8.118, 8.631], [7.888, 3.296, 2.175], [3.212, 2.966, 3.061], [2.652, 0.526, 9.439], [9.876, 3.814, 7.142], [1.093, 9.006, 0.838], [7.331, 6.184, 10.736]], "O": [[7.876, 4.138, 6.36], [4.162, 7.611, 6.692], [5.766, 9.242, 10.549], [4.884, 6.992, 3.667], [5.264, 6.282, 0.829], [7.242, 7.472, 1.83], [8.13, 7.851, 9.711], [9.155, 2.291, 8.546], [6.028, 2.684, 8.997], [3.964, 0.975, 2.691], [7.999, 8.18, 4.187], [4.467, 0.909, 10.366], [2.447, 7.332, 1.305], [3.816, 7.16, 9.313], [9.488, 9.268, 7.849], [5.463, 0.082, 7.808], [6.348, 1.933, 0.899], [3.599, 10.334, 5.332], [0.136, 3.432, 10.714], [8.004, 0.172, 9.516], [4.393, 3.855, 1.573], [8.884, 7.021, 6.62], [2.277, 6.762, 4.806], [5.058, 2.835, 6.087], [3.86, 4.313, 9.234], [5.87, 5.729, 6.164], [7.552, 4.098, 0.23], [9.735, 4.222, 2.641], [2.842, 9.377, 10.443], [3.334, 5.158, 6.73], [6.784, 8.701, 7.365], [2.159, 3.129, 4.902], [0.368, 0.73, 7.035], [9.443, 6.349, 0.888], [9.183, 5.382, 8.52], [8.99, 1.792, 0.989], [4.407, 4.557, 4.086], [10.048, 9.067, 1.973], [8.432, 0.218, 5.948], [1.305, 0.41, 4.654], [1.196, 3.615, 7.726], [0.512, 0.55, 9.967], [9.548, 0.491, 3.652], [2.554, 2.451, 10.498], [1.611, 5.081, 2.64], [6.158, 9.773, 4.871], [0.375, 8.344, 9.769], [0.757, 7.114, 7.466], [6.869, 4.857, 3.222], [3.143, 1.748, 7.458], [10.388, 8.932, 5.178], [1.209, 5.747, 10.269], [2.632, 9.927, 7.788], [6.481, 5.869, 8.749], [6.924, 10.308, 2.44], [1.155, 2.6, 2.565], [4.544, 9.187, 2.113], [10.019, 2.704, 5.299], [10.738, 5.097, 5.575], [1.147, 0.114, 1.847], [10.721, 6.85, 3.469], [7.038, 2.338, 3.908], [1.842, 8.952, 3.27]], "Sn": [[7.561, 0.465, 4.115], [5.374, 0.127, 1.215], [1.792, 4.037, 9.54], [7.777, 2.23, 10.064], [4.658, 5.876, 8.036], [4.188, 7.954, 0.415], [0.407, 3.837, 4.055], [9.075, 7.467, 2.546], [6.309, 3.999, 5.051], [0.269, 1.679, 0.998], [6.167, 8.47, 3.23], [9.835, 0.359, 8.557], [0.35, 7.032, 5.515], [0.181, 5.063, 1.157], [9.801, 7.322, 8.677], [4.976, 9.423, 6.535], [4.674, 2.937, 10.573], [8.448, 8.908, 6.103]]}}, "structure_relaxed_by_dft": {"cubic_cell_side_angstrom": 10.733, "positions_angstrom": {"Ga": [[2.915, 10.429, 3.528], [7.614, 5.719, 7.264], [7.042, 9.312, 9.162], [4.036, 6.228, 5.239], [0.17, 9.882, 3.446], [1.943, 6.981, 3.021], [2.764, 3.411, 6.588], [5.195, 5.39, 2.499], [5.149, 1.821, 7.565], [10.254, 0.915, 5.367], [2.166, 0.306, 6.364]], "In": [[2.14, 8.111, 8.613], [7.887, 3.297, 2.179], [3.216, 2.966, 3.063], [2.649, 0.529, 9.429], [9.867, 3.804, 7.132], [1.086, 8.994, 0.834], [7.318, 6.18, 10.722]], "O": [[7.865, 4.112, 6.361], [4.155, 7.608, 6.687], [5.755, 9.238, 10.538], [4.863, 6.998, 3.656], [5.253, 6.279, 0.823], [7.224, 7.47, 1.823], [8.115, 7.84, 9.697], [9.158, 2.288, 8.538], [6.038, 2.692, 8.992], [3.97, 0.985, 2.67], [7.978, 8.163, 4.192], [4.468, 0.916, 10.344], [2.442, 7.318, 1.292], [3.819, 7.156, 9.303], [9.46, 9.257, 7.851], [5.496, 0.081, 7.798], [6.348, 1.932, 0.904], [3.606, 10.34, 5.312], [0.136, 3.434, 10.711], [7.996, 0.179, 9.521], [4.392, 3.857, 1.571], [8.886, 7.006, 6.608], [2.265, 6.758, 4.815], [5.038, 2.843, 6.085], [3.857, 4.307, 9.221], [5.872, 5.73, 6.155], [7.542, 4.1, 0.234], [9.727, 4.223, 2.643], [2.839, 9.376, 10.433], [3.325, 5.16, 6.731], [6.768, 8.676, 7.349], [2.157, 3.11, 4.901], [0.372, 0.714, 7.037], [9.436, 6.347, 0.883], [9.18, 5.371, 8.522], [8.988, 1.794, 0.99], [4.402, 4.557, 4.089], [10.027, 9.048, 1.97], [8.418, 0.216, 5.948], [1.295, 0.401, 4.64], [1.196, 3.605, 7.719], [0.516, 0.557, 9.964], [9.523, 0.479, 3.638], [2.551, 2.454, 10.507], [1.622, 5.074, 2.638], [6.141, 9.776, 4.86], [0.372, 8.359, 9.752], [0.759, 7.104, 7.462], [6.873, 4.864, 3.227], [3.147, 1.742, 7.47], [10.375, 8.921, 5.18], [1.203, 5.753, 10.241], [2.662, 9.912, 7.769], [6.471, 5.848, 8.75], [6.917, 10.299, 2.429], [1.159, 2.593, 2.566], [4.525, 9.188, 2.114], [10.005, 2.696, 5.286], [10.729, 5.085, 5.572], [1.152, 0.105, 1.851], [10.704, 6.834, 3.466], [7.026, 2.336, 3.915], [1.841, 8.931, 3.27]], "Sn": [[7.548, 0.462, 4.109], [5.37, 0.131, 1.206], [1.789, 4.031, 9.532], [7.781, 2.237, 10.056], [4.655, 5.872, 8.03], [4.18, 7.949, 0.411], [0.409, 3.829, 4.052], [9.054, 7.453, 2.548], [6.305, 3.997, 5.049], [0.275, 1.676, 1.008], [6.152, 8.469, 3.224], [9.829, 0.351, 8.56], [0.341, 7.019, 5.515], [0.189, 5.07, 1.158], [9.798, 7.309, 8.682], [4.961, 9.421, 6.528], [4.678, 2.944, 10.566], [8.434, 8.895, 6.101]]}}, "run_times": ["r²SCAN response to a field in our DFT code, 4 runs (99 atoms): 26 to 33 s each on one H100."]}